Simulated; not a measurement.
{"formula": "Bi2Se3", "space_group": "Pnma", "property": "point defect", "of": {"defect": "F on Se's site", "site": ["Se", "4c", 0.2161, 0.25, 0.3027]}, "method": {"name": "HSE06 supercell at one k-point, with the atoms held where r²SCAN+rVV10 left them after a search in PBEsol, and corrected for its size", "program": "VASP 6.6.1, with our DFT code for the band gap and the permittivities, and pydefect 0.10.1 for the correction", "known_error": "Twenty donors' levels were 0.13 eV from measured ones on average, but the eight deeper than 0.1 eV were 0.3 off and the worst 1.2."}, "notes": ["Only the nearest neighbours are listed, so longer bonds may be left out.", "A shallow level's depth isn't the hybrid's own, since the model takes its mass and permittivity from the study in r²SCAN.", "The remaining notes are on the crystal's structure and ground state.", "A real form can lie above another if it is made at high pressure or temperature. DFT can also misrank two forms, as r²SCAN puts rutile above anatase, and hcp Co above bcc.", "Without spin–orbit coupling, the gap in r²SCAN+rVV10 of a compound of Pb, Bi or Po can be far wider than the real one, as it is in PbTe and Bi₂Te₃.", "With spin–orbit coupling a gap in r²SCAN+rVV10 is usually too narrow, so it needn't be nearer the real one than the gap without."], "caution": "Some of these results are doubtful; see the notes after them.", "structure": {"cell": {"a": 11.963, "b": 4.121, "c": 11.541}, "sites": [["Bi", "4c", 0.0147, 0.25, 0.171], ["Bi", "4c", 0.3449, 0.25, 0.9614], ["Se", "4c", 0.0534, 0.25, 0.633], ["Se", "4c", 0.2161, 0.25, 0.3027], ["Se", "4c", 0.3745, 0.25, 0.5531]], "relaxed_in": "r²SCAN+rVV10", "starting_structure": "a measured one from the Crystallography Open Database"}, "values": {"host_band_gap_eV": 1.53, "stable_charges": [1, 0], "transition_levels": [{"charges": "+1/0", "above_valence_band_eV": 1.53, "below_conduction_band_eV": 0.0, "kind": "shallow donor"}]}, "ground_state": {"method": "r²SCAN+rVV10", "program": "our DFT code", "energy_above_hull_meV_per_atom": 11, "magnetic_order": "none"}, "notes_on_the_results": {"notes": ["Charges from +1 to −1 were calculated, in a supercell of 60 atoms whose images lie 11.5 Å apart. There, at one mean-value k-point, away from Γ, VASP relaxed eleven defect structures with PBEsol, and then, with r²SCAN+rVV10, the best at each charge that the defect held. A relaxation stops, often at its first step in the second functional, once it is predicted to gain under 4 meV more in the first or 8 meV in the second, and that gain is counted. One that runs out of steps may have up to 50 meV left. The size correction (after Kumagai and Oba) uses a static permittivity of 19 to 109 by axis. Of three sites it is on the one that is lowest at a charge of +1, by 0.03 and 0.27 eV in PBEsol. Its other charges were started only there, and on another site its levels may differ.", "VASP then ran HSE06 on two of the defect's structures and on the perfect cell, with the atoms held. Those are the states that were stable in r²SCAN or might become so, and the hybrid hasn't tested any other charge. The valence-band top is the perfect cell's highest level, moved by r²SCAN's step from its k-point to the true top, and the gap of 1.5 eV is HSE06's by our DFT code. These values leave out spin–orbit coupling, which narrows the ground state's gap by 0.48 eV.", "As the Fermi level rises through the gap, the defect's charge goes from +1 to 0. (+1/0) is shallow: no deeper state of its electron was found, and a hydrogen-like model with a calculated band mass of 0.41 free-electron masses binds it by under 0.01 eV. No negative state was found to be stable in the gap (though the crossing (+1/−1) lies only 0.01 eV inside the conduction band).", "Counting from the valence-band top, the study from r²SCAN+rVV10's energies, in the same gap, has (+1/−1) at 1.47 eV.", "At a charge of +1, it has 3 Bi at 2.46 to 2.68 Å and 1 Se at 3.50 Å, where Se had 3 Bi at 2.85 Å and 1 Se at 3.46 Å, and lies 0.9 Å off the site.", "The remaining notes are on the crystal's structure and ground state.", "The crystal lies 11 meV per atom above another structure of this formula, a measured one (COD 9011965) in space group R-3m.", "The ground state's band edges weren't searched for again with spin–orbit coupling, so its gap with that may be too wide."]}, "run_times": {"this_property": ["Our DFT code, r²SCAN single point (20 atoms, 20 k-points): 21 s on 4 vCPUs (AMD EPYC).", "Our DFT code, r²SCAN single point (20 atoms, 84 k-points): 16 s on 16 vCPUs (AMD EPYC).", "Our DFT code, r²SCAN single point with band energies, 4 runs (20 atoms, 20 k-points): from 13 s (bands at 22 k-points) to 20 s (bands at 55 k-points) on 16 vCPUs (AMD EPYC), summing to 68 s.", "Our DFT code, r²SCAN single point with band energies (20 atoms, 32 k-points, bands at 4 k-points): 22 s on 4 vCPUs (AMD EPYC).", "Our DFT code, HSE06 single point with band energies (20 atoms, 32 k-points, bands at 5 k-points): 4.8 min on 32 vCPUs (AMD EPYC).", "Our DFT code, r²SCAN DFPT Γ-point phonons, permittivity and Born charges with their ground state (20 atoms, 40 k-points, further k-points of its own for the field's response): 4.8 min on 16 vCPUs (AMD EPYC).", "pydefect, finite-size charge corrections, 12 runs: 2 to 3 s each on 4 vCPUs, summing to 28 s.", "Its runs, timed or not, include those on the perfect crystal, and the semilocal search for the defect's structures."]}}